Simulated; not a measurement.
{"formula": "ZrV2", "space_group": "I4_122", "property": "sound speeds, the Debye temperature, and rough estimates of the thermal conductivity", "method": {"name": "Christoffel's equation for sound, starting from the crystal as relaxed in LAK", "program": "VASP 6.6.1", "in_general": "The elastic constants, from strained cells in the ground state's own method, give the speeds and the Debye temperature. Cahill's model gives the conductivity of a glass, and Slack's formula a rough one for the crystal, with no scattering calculated and the anharmonicity guessed from Poisson's ratio. In our test on 51 measured crystals, with r²SCAN's elastic constants, Slack's was typically off by a factor of 2.6, either way. The ground state's own program gives the stresses. Our own scripts fit the elastic constants to them, and apply the published formulas."}, "caution": "Some of these results are doubtful; see the notes after them.", "structure": {"cell": {"a": 5.683, "c": 6.83}, "sites": [["Zr", "4a", 0, 0, 0], ["V", "8f", 0.5035, 0.25, 0.125]], "relaxed_in": "LAK", "starting_structure": "a measured one from the Crystallography Open Database"}, "values": {"longitudinal_sound_speed_of_a_polycrystal_in_km/s": null, "shear_sound_speed_of_a_polycrystal_in_km/s": null, "Debye_mean_of_the_sound_speeds_in_km/s": null, "highest_sound_speed_in_any_direction_in_km/s": null, "lowest_sound_speed_in_any_direction_in_km/s": null, "acoustic_impedance_of_a_polycrystal_in_MRayl": null, "Debye_temperature_from_the_elastic_constants_in_K": null, "least_lattice_thermal_conductivity_at_300_K_by_Cahill's_model_in_W/(m_K)": null, "lattice_thermal_conductivity_at_300_K_by_Slack's_formula_in_W/(m_K)": null}, "notes_on_the_results": {"notes": ["Sound, from the elastic constants by VASP's LAK: not settled. A strained cell lies 0.8 meV per atom lower than it would if its stress were linear in the strain, so the stresses give no reliable elastic constants. That can happen where a strain lets an open shell's orbitals or spins settle into another state, or where the crystal is near an instability."]}, "run_times": {"this_calculation": ["The learned potential PET-OMat, finite-difference Hessian to precondition DFT's relaxation, 5 runs (12 atoms): 7 to 8 s each on 4 vCPUs (Intel Xeon), summing to 36 s.", "VASP, LAK relaxation in a fixed cell for the elastic constants, 5 runs (12 atoms, 900 k-points, spin-polarised): from 25 min (3 steps) to 3.0 h (9 steps) on 32 vCPUs, summing to 8.5 h.", "Together these used 271 vCPU-hours."]}}